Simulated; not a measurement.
{"formula": "Nb5MoSn2", "space_group": "P-4m2", "property": "surface energy and work function", "of": {"face": "(0 0 1)", "termination": "half a plane of Mo, with Nb2Sn at 1.31 Å beneath it as cut"}, "method": {"name": "r²SCAN on a slab", "program": "dft", "known_error": "In our r²SCAN tests, work functions were 0.2 eV too low on average and up to 0.7 (37 faces of 16 crystals), and five elements' mean surface energies within 21% of measurement; compounds' are untested."}, "notes": ["The surface stress is rough: in our test on one face of a metal, it went from 0.8 to 1.9 N/m with the mesh and the thickness.", "The cut leaves half of one plane on each side, and a face that ends in a whole plane can have very different values.", "The cut breaks 18.1 Nb–Mo (2.64 to 3.21 Å), 14.5 Nb–Nb (3.22 Å), 14.5 Nb–Sn (2.94 Å) and 7.2 Mo–Sn (2.94 Å) bonds per nm², for the two new faces together.", "The slab is bare and stoichiometric. A learned potential (PET-OMat) chose its cut and starting positions, from which r²SCAN relaxed it. A reconstruction may have been missed, and no other thickness was tried.", "The values leave out spin–orbit coupling."], "structure": {"cell": {"a": 5.256, "c": 5.281}, "sites": [["Nb", "1a", 0, 0, 0], ["Nb", "4k", 0.2481, 0.5, 0.2517], ["Mo", "1d", 0, 0, 0.5], ["Sn", "2g", 0, 0.5, 0.7499]], "relaxed_in": "r²SCAN", "starting_structure": "a guess, made by putting other elements into another crystal's structure, and relaxing or resizing it with learned potentials", "slab": {"atoms": 48, "thickness_A": 15.8, "surface_cell": {"a": 7.43, "b": 7.43, "gamma": 90.0}}}, "values": {"surface_energy_J_per_m2": 2.17, "work_function_eV": 4.14, "tensile_surface_stress_averaged_over_directions_N_per_m": 1.6, "outer_atoms_move_out_from_slab_middle_A": {"Mo": -0.3}}, "ground_state": {"method": "r²SCAN", "program": "dft", "energy_above_hull_meV_per_atom": 0, "magnetic_order": "none"}, "notes_on_the_results": {"notes": ["Another cut of this face gives 2.21 J/m², as the mean of its two sides.", "Another cut of this face gives 2.13 J/m²."]}, "run_times": {"this_property": ["The learned potential PET-OMat, first guess at the structure, which DFT may not use (8 atoms): 10 s on 4 vCPUs (AMD EPYC).", "The learned potential PET-OMat, screening and relaxations of candidate slabs, 3 runs (at most 112 atoms): from 49 s (1 face) to 2.1 min (12 faces) on 16 vCPUs, summing to 4.0 min.", "r²SCAN relaxation in a fixed cell, 8 runs (cell with vacuum): from 28 s (24 atoms, 49 k-points, 6 steps) to 2.2 min (48 atoms, 28 k-points, 8 steps) on 16 vCPUs, summing to 7.6 min.", "r²SCAN single point, 11 runs: from 19 s (16 atoms, 832 k-points) to 3.5 min (48 atoms, 66 k-points, cell with vacuum) on 16 vCPUs, summing to 13 min.", "r²SCAN single point, 3 runs (8 atoms): from 41 s (1,573 k-points) to 1.9 min (1,584 k-points) on 4 vCPUs (Intel Xeon), summing to 3.9 min.", "Together these used 6.7 vCPU-hours.", "These runs were for 8 cuts of its faces together."]}}